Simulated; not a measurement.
{"formula": "Cs2RbInP2", "space_group": "Ibam", "property": "point defect", "of": {"defect": "Rb on In's site"}, "method": {"name": "HSE06 supercell at one k-point, with the atoms held where r²SCAN+rVV10 left them after a search in PBEsol, and corrected for its size", "program": "VASP 6.6.1, with our DFT code for the band gap and the permittivities, and pydefect 0.10.1 for the correction", "known_error": "This sort of defect wasn't checked systematically, but donors' levels deeper than 0.1 eV were 0.3 eV from measured ones on average, and anion vacancies' 0.5 eV; it binds localised holes less deeply than our study in r²SCAN, by up to 2 eV in the widest gaps."}, "notes": ["Charges from +2 to −2 were calculated, in a supercell of 48 atoms whose images lie 10.4 Å apart. There, at one mean-value k-point, away from Γ, VASP relaxed 18 defect structures with PBEsol, and then, with r²SCAN+rVV10, the best at each charge that the defect held. A relaxation stops, often at its first step in the second functional, once it is predicted to gain under 4 meV more in the first or 8 meV in the second, and that gain is counted. One that runs out of steps may have up to 50 meV left. The size correction (after Kumagai and Oba) uses a static permittivity of 9.5 to 14.1 by axis.", "VASP then ran HSE06 on six of the defect's structures and on the perfect cell, with the atoms held. Those are the states that were stable in r²SCAN or might become so, and the hybrid hasn't tested any other charge. The valence-band top is the perfect cell's highest level, moved by r²SCAN's step from its k-point to the true top, and the gap of 1.6 eV is HSE06's by our DFT code.", "Each charge's spin was chosen at a k-point that splits degenerate levels, and in PBEsol unless another came close there, so a higher one may be the true one. Only the nearest neighbours are listed, so longer bonds may be left out.", "The remaining notes are on the crystal's structure and ground state.", "The gap in r²SCAN+rVV10 is typically 20 to 30% too narrow, by our tests."], "caution": "Some of these results are doubtful; see the notes after them.", "structure": {"cell": {"a": 7.793, "b": 15.658, "c": 6.931}, "sites": [["Cs", "8j", 0.2345, 0.3218, 0], ["Rb", "4a", 0, 0, 0.25], ["In", "4b", 0.5, 0, 0.25], ["P", "8j", 0.1808, 0.5909, 0]], "relaxed_in": "r²SCAN+rVV10", "starting_structure": "a calculated one from the Alexandria database"}, "values": {"host_band_gap_eV": 1.55, "stable_charges": [2, 1, -1, -2], "transition_levels": [{"charges": "+2/+1", "above_valence_band_eV": 0.0, "below_conduction_band_eV": 1.55}, {"charges": "+1/-1", "above_valence_band_eV": 0.54, "below_conduction_band_eV": 1.01}, {"charges": "-1/-2", "above_valence_band_eV": 0.83, "below_conduction_band_eV": 0.73}]}, "ground_state": {"method": "r²SCAN+rVV10", "program": "our DFT code", "energy_above_hull_meV_per_atom": 0, "magnetic_order": "none"}, "notes_on_the_results": {"notes": ["As the Fermi level rises through the gap, the defect's charge goes from +2 to +1, then −1, then −2. (+2/+1) lies 0.00 eV above the valence-band top and 1.55 eV below the conduction-band bottom. (+1/−1) lies 0.54 eV above the valence-band top and 1.01 eV below the conduction-band bottom. It takes more than one electron at once (negative U), and there the charge 0 lies 0.16 eV higher. (−1/−2) lies 0.83 eV above the valence-band top and 0.73 eV below the conduction-band bottom.", "Counting from the valence-band top, the study from r²SCAN+rVV10's energies, in the same gap, has (+2/+1) at 0.07 eV; (+1/−1) unsettled at 0.42 eV; (−1/−2) at 0.98 eV. That study's energy at a charge of −1 isn't plain r²SCAN's, whose self-interaction tends to spread a carrier. The trapped hole's energy is taken from its orbital, as calculated in the same structure without that carrier.", "At a charge of −2, it has 4 P at 3.15 Å, 2 In at 3.48 Å, 4 Cs at 3.71 Å and 2 Rb at 3.81 Å, where In had 4 P at 2.65 Å, 2 In at 3.47 Å, 4 Cs at 3.76 Å and 2 Rb at 3.90 Å. At a charge of −1, with one unpaired electron and 51% of the atoms' spin on one P, it has 4 P at 3.07 to 3.16 Å and 2 In at 3.52 Å, where In had 4 P at 2.65 Å and 2 In at 3.47 Å. At a charge of +1, with one unpaired electron and 78% of the atoms' spin on two P, it has 4 P at 3.11 to 3.37 Å, 2 In at 3.56 to 3.79 Å, 1 Cs at 3.62 Å and 1 Rb at 3.63 Å, where In had 4 P at 2.65 Å, 2 In at 3.47 Å and 1 Cs at 3.76 Å, and lies 0.8 Å off the site, and one P atom has moved 3.1 Å off its site, and two P have formed a bond of 2.12 Å. At a charge of +2, with two unpaired electrons and 72% of the atoms' spin on two P, it has 4 P at 3.16 to 3.36 Å, 1 In at 3.52 Å, 1 Cs at 3.64 Å and 1 Rb at 3.66 Å, where In had 4 P at 2.65 Å, 1 In at 3.47 Å and 1 Cs at 3.76 Å, and lies 0.8 Å off the site, and one P atom has moved 3.2 Å off its site, and two P have formed a bond of 2.06 Å.", "With self-interaction taken out, the study in r²SCAN traps a hole 0.98 eV from the valence-band top, at a charge of −1. Methods can differ by half an eV or more on such a carrier, even on one structure.", "That near the valence-band top, and at so high a charge, (+2/+1) may not lie in the gap at all, given the error of the correction for the cell's size."]}, "run_times": {"this_property": ["Our DFT code, r²SCAN single point, 2 runs (12 atoms): 11 s (24 k-points) and 16 s (96 k-points) on 4 vCPUs (Intel Xeon).", "Our DFT code, r²SCAN single point with band energies, 3 runs (12 atoms): from 14 s (48 k-points, bands at 4 k-points) to 22 s (24 k-points, bands at 30 k-points) on 4 vCPUs (Intel Xeon), summing to 52 s.", "Our DFT code, HSE06 single point with band energies (12 atoms, 32 k-points, bands at 2 k-points): 1.7 min on 16 vCPUs (AMD EPYC).", "Our DFT code, r²SCAN DFPT Γ-point phonons, permittivity and Born charges with their ground state (12 atoms, 48 k-points, further k-points of its own for the field's response): 43 s on 16 vCPUs (AMD EPYC).", "pydefect, finite-size charge corrections, 30 runs: 2 to 6 s each on 4 vCPUs, summing to 99 s.", "Its runs, timed or not, include those on the perfect crystal, and the semilocal search for the defect's structures."]}}